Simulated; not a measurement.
{"material": "amorphous Ti₈₅Hf₁₅ oxide", "family": "optical oxide films and glasses", "design": {"base": "Ti", "second": "Hf", "second_percent": 15, "third": null, "third_percent": 0, "fourth": null, "fourth_percent": 0}, "nominal_atomic_percent": {"Hf": 5.0, "O": 66.67, "Ti": 28.33}, "method": "One cell of this glass, which learned potentials quenched from the melt and DFT then relaxed. One cell's values scatter about the glass's. Springs kept the hot anions from pairing. So fast a quench leaves more disorder than a real glass has, and the composition may really crystallise or unmix. VASP then calculated the cells in r²SCAN+rVV10 at one k-point, without spin. A cell counts as relaxed if no force is over 0.15 eV/Å. A learned potential proposes how the ions follow a strain or a field, and directions in which it slides are pinned. That can leave one cell's modulus a fifth too high. The moduli are Voigt's averages, an upper bound. Neighbours are counted within 1.32 times the cation's usual distance to its three nearest anions, and their means are over the cations. The mean bond length averages each kind of bond's median. The formation energy is from the elements' crystals and molecules, whose runs had their own cutoff and k-meshes, with no correction. The electrons' responses are plain r²SCAN's. The spectrum is of independent electrons on a finer mesh, with the empty bands raised by HSE06's shift. Tauc's line is fitted where α is 30,000 to 200,000 per cm, and no gap is given where it ends well below the cells' lowest transitions. The index is at 633 nm, from ε∞ in a finite field, with that spectrum's dispersion.", "check_against_measurements": {"summary": "Against measurements on dense films and bulk glasses of oxides and oxynitrides, this method's mean error, and its root-mean-square error in a change, were: density 1% low and 5% (45 cases); Young's modulus 18% low and 21% (29 cases); index 1% high and 3% (34 cases); dielectric constant κ 3% low and 37% (76 cases); Tauc gap 13% low and 23% (31 cases, and 1 with no value). Over amorphous materials of all sorts, they were 1% high and 2% for 50 bond lengths, and 1% high and 13% for 53 coordination numbers. No formation energy or thermal conductivity was compared.", "properties": {"density": {"bar": "met", "least_change_taken_as_resolved": "12%"}, "Young's modulus": {"bar": "missed, with an error in a change of 21% (23% among films), against a bar of 11% and 64% for predicting no change", "least_change_taken_as_resolved": "26%"}, "refractive index": {"bar": "missed, with an error in a change of 4.1% among films, against a bar of 3.5% and 19% for predicting no change", "least_change_taken_as_resolved": "7%"}, "dielectric constant κ": {"bar": "missed, with an error in a change of 37% (45% among films), against a bar of 15% and 90% for predicting no change", "least_change_taken_as_resolved": "57%"}, "Tauc gap": {"bar": "missed, with an error in a change of 23%, against a bar of 9% and 39% for predicting no change", "least_change_taken_as_resolved": "26%"}, "mean bond length": {"bar": "missed, with an error in a change of 2.7% among films, against a bar of 2% and 22% for predicting no change", "least_change_taken_as_resolved": "4%"}, "mean coordination number": {"bar": "missed, with an error in a change of 13% (15% among films), against a bar of 10% and 69% for predicting no change", "least_change_taken_as_resolved": "17%"}}}, "atoms_in_the_cell": {"Hf": 5, "O": 66, "Ti": 28}, "density_g_per_cm3": 4.558, "youngs_modulus_gpa": 109.578, "mean_coordination": 5.606, "mean_bond_length_angstrom": 1.959, "formation_energy_ev_per_atom": -3.354, "bulk_modulus_gpa": 105.907, "shear_modulus_gpa": 41.271, "failures": [], "structure_from_the_learned_potential": {"cubic_cell_side_angstrom": 10.623, "positions_angstrom": {"Hf": [[4.494, 3.423, 1.105], [4.219, 8.877, 9.395], [7.152, 9.159, 1.44], [10.577, 6.157, 5.257], [9.006, 6.697, 9.623]], "O": [[0.811, 8.336, 1.464], [3.988, 5.633, 7.626], [8.942, 10.272, 4.765], [5.185, 5.123, 2.062], [10.523, 5.842, 0.274], [10.362, 3.926, 8.946], [2.404, 6.67, 2.249], [9.119, 9.537, 2.126], [5.294, 4.848, 9.948], [2.537, 3.396, 8.354], [10.101, 6.342, 7.77], [3.191, 4.278, 5.587], [4.806, 8.988, 7.187], [3.201, 3.583, 2.684], [8.49, 8.403, 0.054], [2.683, 9.633, 0.068], [0.819, 0.522, 1.635], [6.827, 7.44, 2.299], [0.802, 9.755, 3.907], [8.656, 2.999, 6.605], [2.693, 9.688, 5.576], [3.2, 1.316, 4.112], [6.019, 4.224, 5.324], [6.749, 3.37, 1.068], [2.036, 0.842, 8.744], [0.694, 4.183, 1.712], [0.583, 4.429, 6.431], [7.754, 5.619, 0.333], [1.099, 5.148, 3.913], [6.751, 1.395, 6.323], [7.159, 9.399, 6.214], [7.832, 4.711, 3.301], [5.253, 0.002, 5.018], [2.905, 4.561, 0.135], [6.326, 6.491, 6.515], [5.193, 1.718, 2.175], [9.095, 2.25, 1.981], [4.48, 0.192, 8.894], [0.983, 1.077, 6.323], [1.626, 6.902, 6.312], [9.602, 7.991, 5.427], [6.659, 10.447, 3.009], [0.319, 9.134, 7.337], [0.723, 2.461, 0.085], [7.491, 2.065, 4.021], [4.113, 7.02, 5.162], [7.443, 0.653, 0.678], [5.696, 7.52, 9.059], [5.61, 9.665, 0.197], [10.62, 10.551, 9.853], [9.281, 0.376, 7.507], [8.293, 8.097, 8.022], [3.714, 9.48, 2.601], [3.63, 7.303, 0.068], [10.196, 7.001, 3.326], [5.235, 2.41, 9.776], [0.882, 2.245, 3.8], [0.076, 7.987, 9.661], [8.866, 5.213, 5.637], [7.977, 5.131, 8.557], [2.691, 8.224, 8.19], [6.808, 0.191, 8.419], [1.82, 5.784, 8.897], [3.191, 1.823, 0.245], [7.726, 2.552, 9.231], [4.24, 1.742, 7.044]], "Ti": [[9.906, 8.944, 3.704], [2.25, 4.707, 7.182], [8.962, 9.191, 6.654], [3.178, 8.169, 6.257], [10.194, 9.272, 0.453], [6.855, 5.622, 2.043], [1.763, 0.733, 0.071], [7.208, 0.289, 4.75], [7.981, 1.651, 7.692], [3.6, 1.942, 8.772], [3.719, 5.779, 9.636], [6.115, 0.748, 9.99], [4.831, 5.546, 5.945], [1.663, 0.516, 4.774], [0.506, 0.201, 7.889], [7.685, 3.879, 4.896], [6.469, 7.943, 7.462], [5.295, 0.3, 6.952], [0.726, 6.091, 2.147], [4.522, 0.341, 3.31], [7.3, 1.9, 2.085], [0.942, 4.294, 10.362], [2.198, 3.612, 4.056], [2.713, 8.346, 1.507], [7.012, 4.197, 9.888], [9.512, 4.449, 7.48], [0.229, 2.303, 1.957], [0.985, 7.423, 8.199]]}}, "structure_relaxed_by_dft": {"cubic_cell_side_angstrom": 10.621, "positions_angstrom": {"Hf": [[4.483, 3.404, 1.115], [4.233, 8.873, 9.379], [7.147, 9.149, 1.435], [10.543, 6.172, 5.272], [8.976, 6.682, 9.6]], "O": [[0.81, 8.323, 1.472], [3.975, 5.686, 7.616], [8.946, 10.279, 4.763], [5.191, 5.099, 2.057], [10.485, 5.852, 0.272], [10.379, 3.933, 8.935], [2.398, 6.63, 2.184], [9.126, 9.531, 2.1], [5.27, 4.868, 9.942], [2.582, 3.436, 8.34], [10.095, 6.326, 7.739], [3.183, 4.305, 5.583], [4.808, 8.993, 7.179], [3.172, 3.535, 2.668], [8.452, 8.363, 0.047], [2.69, 9.623, 0.071], [1.024, 0.621, 1.771], [6.84, 7.434, 2.322], [0.808, 9.732, 3.899], [8.645, 2.975, 6.584], [2.676, 9.679, 5.594], [3.2, 1.221, 4.049], [6.008, 4.213, 5.344], [6.763, 3.343, 1.047], [2.021, 0.869, 8.76], [0.638, 4.207, 1.739], [0.574, 4.425, 6.409], [7.726, 5.607, 0.32], [1.102, 5.218, 3.91], [6.734, 1.402, 6.333], [7.172, 9.426, 6.224], [7.829, 4.682, 3.292], [5.265, 10.612, 5.001], [2.874, 4.532, 0.144], [6.33, 6.506, 6.503], [5.199, 1.687, 2.134], [9.123, 2.155, 2.016], [4.459, 0.199, 8.89], [0.982, 1.063, 6.323], [1.623, 6.884, 6.32], [9.626, 8.011, 5.445], [6.686, 10.441, 3.002], [0.326, 9.156, 7.358], [0.744, 2.461, 0.122], [7.452, 2.064, 4.017], [4.101, 7.021, 5.154], [7.44, 0.634, 0.651], [5.777, 7.591, 9.059], [5.577, 9.662, 0.22], [0.021, 10.549, 9.943], [9.286, 0.384, 7.546], [8.321, 8.108, 8.003], [3.753, 9.405, 2.592], [3.643, 7.289, 0.034], [10.146, 7.015, 3.332], [5.272, 2.435, 9.725], [0.898, 2.313, 3.862], [0.048, 7.973, 9.638], [8.845, 5.202, 5.646], [7.967, 5.127, 8.541], [2.689, 8.208, 8.194], [6.791, 0.206, 8.432], [1.791, 5.781, 8.896], [3.234, 1.823, 0.2], [7.787, 2.588, 9.218], [4.183, 1.72, 7.008]], "Ti": [[9.889, 8.954, 3.701], [2.222, 4.734, 7.159], [8.99, 9.219, 6.659], [3.187, 8.162, 6.273], [10.175, 9.2, 0.425], [6.86, 5.622, 2.049], [1.784, 0.73, 0.128], [7.201, 0.303, 4.761], [7.967, 1.638, 7.715], [3.585, 1.955, 8.77], [3.676, 5.746, 9.629], [6.074, 0.736, 10.009], [4.841, 5.562, 5.95], [1.667, 0.499, 4.757], [0.521, 0.238, 7.899], [7.671, 3.861, 4.9], [6.497, 7.972, 7.442], [5.268, 0.311, 6.936], [0.688, 6.127, 2.132], [4.547, 0.295, 3.273], [7.319, 1.877, 2.075], [0.919, 4.295, 10.375], [2.173, 3.697, 4.057], [2.727, 8.32, 1.486], [6.98, 4.175, 9.889], [9.473, 4.427, 7.472], [0.264, 2.33, 2.006], [0.971, 7.418, 8.176]]}}, "run_times": ["melt and quench on the learned potential PET-MAD-S 1.6 (with VASP's single points, to correct its pressure), 6 runs (99 atoms): 7,131 to 10,180 s each on 4 vCPUs (AMD EPYC).", "r²SCAN+rVV10 relaxation in VASP, 6 runs (99 atoms): 408 to 2,643 s each on 16 vCPUs (AMD EPYC, Intel Xeon).", "r²SCAN response to a field in VASP, 4 runs (99 atoms): 1,397 to 2,254 s each on 16 vCPUs (AMD EPYC).", "r²SCAN+rVV10 force constants in VASP, 4 runs (99 atoms): 884 to 1,398 s each on 16 vCPUs (AMD EPYC, Intel Xeon).", "r²SCAN+rVV10 elastic constants in VASP, 6 runs (99 atoms): 974 to 1,946 s each on 16 vCPUs (AMD EPYC, Intel Xeon).", "HSE06 levels in VASP, 4 runs (99 atoms): 181 to 338 s each on 16 vCPUs (AMD EPYC, Intel Xeon).", "r²SCAN optical spectrum in VASP, 4 runs (99 atoms): 601 to 1,185 s each on 16 vCPUs (AMD EPYC)."]}